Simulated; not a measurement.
{"formula": "Cs2Er2NpS6", "space_group": "C2/m", "property": "relaxed structure and formation energy", "method": {"name": "r²SCAN+rVV10", "program": "our DFT code", "known_error": "On compounds of Pa to Cm in our tests, with or without rVV10, it missed over 50 measured formation enthalpies by 0.07 to 0.08 eV per atom and 147 volumes by 2.2% on average."}, "notes": ["A learned potential took the relaxation's first steps, and DFT finished it. No distortion of lower symmetry was looked for, except any that an order of spins or orbitals brings, so the crystal may be unstable against one.", "The values with spin–orbit coupling rest on a further run, with no atom moved and the spins started along c. All the others leave it out. With Pa to Cm we haven't tested the coupling's effect on the formation energy against measurement, and it can differ much between functionals and between programs.", "The hull is built from a list of measured and predicted phases of these elements, in the same method. Most of those were relaxed by a learned potential and then loosely by DFT, which in a few left the potential's cell as it was.", "A label such as S1 counts that element's sites, in the structure's order.", "The formation energy is relative to bcc Cs, hcp Er (taken without spin, though weak 5d moments would lower that metal by about 20 meV per atom in r²SCAN with 4f frozen), α-Np and orthorhombic S₈.", "Our list of phases has no other structure of this formula, so none was compared.", "Er is calculated as trivalent, with its 4f electrons held in the core, so their moment and levels are left out. Its PAW file is pslibrary's, regenerated with an added f projector that was set by agreement with VASP.", "Holding 4f in the core leaves false steps in formation energy from one lanthanide to the next. The energy above the hull mostly cancels these steps. A frozen 4f shell overstates the lanthanides' contraction. In our r²SCAN tests against measured cells, insulators' volumes were typically 2% too large with Pr or Nd and 1 to 2% too small with Dy to Tm, against 0.5% too large with Y, La or Lu.", "A partly filled 5f shell has several states in r²SCAN, and a calculation can end in one that is up to 0.1 eV per atom above the lowest, with another gap and another ranking of the magnetic orders.", "The moments on neptunium are the spins alone, without the orbital moment, which opposes the spin and is usually as large or larger. The real moments on neptunium, and their order, may be quite different, or they may vanish.", "Neptunium has no stable isotope, so this crystal is radioactive.", "In our tests on compounds of Th, Pa and U, spin–orbit coupling's change in the formation energy was up to 0.08 eV per atom more positive in VASP than in our DFT code.", "With spin–orbit coupling a gap in r²SCAN+rVV10 is usually too narrow, so it needn't be nearer the real one than the gap without.", "Its values with spin–orbit coupling are our DFT code's without it, plus the changes that VASP finds in r²SCAN, since our DFT code can't add it with our PAW files that hold 4f electrons in the core.", "r²SCAN+rVV10 can choose the wrong magnetic order, or give one to a crystal that really has none."], "caution": "Some of these results are doubtful; see the notes after them.", "structure": {"cell": {"a": 6.881, "b": 11.929, "c": 8.496, "beta": 105.98}, "sites": [["Cs", "4g", 0, 0.1682, 0], ["Er", "4h", 0, 0.3335, 0.5], ["Np", "2c", 0, 0, 0.5], ["S", "4i", 0.271, 0, 0.3223], ["S", "8j", 0.2259, 0.166, 0.6778]], "relaxed_in": "r²SCAN+rVV10", "before_relaxation": {"source": "a calculated one from the Alexandria database", "space_group": "C2/m", "cell": {"a": 6.954, "b": 12.042, "c": 8.583, "beta": 106.05}, "sites": [["Cs", "4g", 0, 0.1685, 0], ["Er", "4h", 0, 0.3335, 0.5], ["Np", "2c", 0, 0, 0.5], ["S", "4i", 0.2693, 0, 0.3245], ["S", "8j", 0.2244, 0.1655, 0.6757]]}}, "values": {"formation_energy_eV_per_atom": -2.103, "energy_above_hull_meV_per_atom": 0, "band_gap_eV": 1.52, "gap_is_direct": true, "least_direct_gap_eV": 1.52, "density_g_per_cm3": 5.1, "volume_Å3_per_atom": 30.47, "magnetic_order_without_4f_moments": "antiferromagnetic", "kind_of_order_is_decided_in_this_method": false, "net_moment_without_4f_moments_μB_per_formula_unit": 0.0, "formation_energy_with_spin_orbit_eV_per_atom": -2.085, "band_gap_with_spin_orbit_eV": 1.32, "dimensions_of_bonding": 3, "is_polar": false, "nearest_neighbours_Å": {"Np–S": 2.7, "Er–S": 2.72, "Cs–S": 3.48}, "neighbours": {"Cs": "6 S (2 at 3.48, 2 at 3.49 and 2 at 3.50 Å)", "Er": "6 S at 2.72 Å [ErS₆ octahedron, angles 85 to 94°]", "Np": "6 S (2 at 2.70 and 4 at 2.71 Å) [NpS₆ octahedron, angles 86 to 94°]", "S1": "1 Np at 2.70 Å, 2 Er at 2.72 Å and 2 Cs at 3.49 Å", "S2": "1 Np at 2.71 Å, 2 Er at 2.72 Å and 2 Cs at 3.48 and 3.50 Å"}, "shortest_distances_of_other_pairs_Å": {"Cs–Cs": 3.96, "Er–Er": 3.97, "Er–Np": 3.97}, "lowest_mixture_of_other_formulas": [{"formula": "CsErS2", "space_group": "P6_3/mmc", "share_of_atoms": 0.643, "formation_energy_eV_per_atom": -2.178, "structure_is_by_analogy": true}, {"formula": "Np3S5", "space_group": "Pnma", "share_of_atoms": 0.168, "formation_energy_eV_per_atom": -2.07, "structure_is_from": "the Materials Project"}, {"formula": "CsNp2S6", "space_group": "Immm", "share_of_atoms": 0.126, "formation_energy_eV_per_atom": -1.539, "structure_is_by_analogy": true}, {"formula": "CsEr3S5", "space_group": "Pnma", "share_of_atoms": 0.063, "formation_energy_eV_per_atom": -2.341, "structure_is_by_analogy": true}], "energy_above_that_mixture_meV_per_atom": -13}, "notes_on_the_results": {"notes": ["Through its 6 S, Er shares edges with 3 Er and 3 Np. Through its 6 S, Np shares edges with 6 Er. That count leaves out Cs.", "The magnetic order is undecided, since the lowest states are too close to rank with confidence.", "The gap depends on the order: in r²SCAN+rVV10 and on the same k-points, another state, with a net moment of 3.0 μB per formula unit, has a gap that is 0.12 eV narrower.", "Its gap is called direct or indirect in the zone of the magnetic cell, which is twice as large as the crystal's primitive cell and folds its bands. r²SCAN puts the filled 5f levels of neptunium too high and the empty ones too low, so the real gap may be much wider than r²SCAN's.", "In VASP's r²SCAN, the gap with spin–orbit coupling is 1.33 eV, against 1.53 eV without it. Its band edges weren't searched for again with spin–orbit coupling, so its gap with that may be too wide."]}, "run_times": {"relaxation_and_ground_state": ["The learned potential PET-OMat, first guess at the structure, which DFT may not use (11 atoms): 8 s on 4 vCPUs (AMD EPYC).", "Our DFT code, r²SCAN+rVV10 single point, 7 runs (11 atoms): from 27 s (30 k-points, light settings) to 3.1 min (40 k-points, spin-polarised, light settings) on 4 vCPUs (Intel Xeon), summing to 13 min.", "Our DFT code, r²SCAN+rVV10 single point, 8 runs (spin-polarised): from 58 s (22 atoms, 20 k-points, light settings) to 1.8 min (22 atoms, 72 k-points) on 16 vCPUs, summing to 9.8 min.", "Our DFT code, r²SCAN+rVV10 relaxation (11 atoms, 30 k-points, spin-polarised, 5 steps): 2.1 min on 16 vCPUs (Intel Xeon).", "Our DFT code, r²SCAN+rVV10 single point with band energies, 2 runs (22 atoms, 72 k-points, spin-polarised): 3.0 min (bands at 51 k-points) and 4.4 min (bands at 101 k-points) on 16 vCPUs (Intel Xeon)."]}}